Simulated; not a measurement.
{"formula": "Sr2Zn7", "space_group": "R-3m", "property": "orbital make-up of the electronic states", "method": {"name": "r²SCAN, with Löwdin's projections of the states", "program": "our DFT code", "known_error": "In our tests on 61 crystals, our DFT code and VASP agreed within 0.05 eV on a centre and 1 point on a share nine times in ten, but another choice of orbitals often changes a share by 10 to 60% of itself, and typically moves a centre by 0.1 eV, or by 0.3 for an early metal's d and 0.7 for a metal's p."}, "notes": ["Our DFT code projects the states on free atoms' orbitals, made orthogonal by Löwdin's method, and our own script averages over energy, so counts and shares are approximate.", "A shell's centre is the mean energy of the middle 80% of its filled states, over all its element's atoms, and its marks are the means around their 10% and 90% points. Its count includes its share of the bonds, so a formally empty shell has one too.", "In our tests against measurement (in arXiv:1505.05245 and arXiv:2007.11150), r²SCAN put the d states of Zn and Cd 1.6 to 3.2 eV too high.", "Energies are from the Fermi level, and states are counted down to −17 eV. A shell may have gaps between its marks, so its centre is a mean and needn't be a level. Weight in a distant band can pull a mark far out, and the centre too.", "Densities of states are of both spins, and are converged to about 5%, except beside narrow peaks and in dips. Those at the Fermi level are averaged over about 0.1 eV, so beside a steep edge they take in its tail.", "The empty d shell of Sr is projected on for the shares, and not for the counts.", "The d shell of Sr is wide enough to take in part of the neighbours' states, so its weight at the Fermi level can be too high."], "caution": "Some of these results are doubtful; see the notes after them.", "values": {"filled_shells": {"Zn 3d": {"electrons_per_atom": 10.0, "centre_eV": -7.42, "lower_mark_eV": -8.0, "upper_mark_eV": -7.0}}, "states_at_the_fermi_level_per_eV_per_atom": 0.4, "mean_states_per_eV_per_atom_in_ranges_from_the_fermi_level": {"−1.5 to 0 eV": 0.4, "−0.3 to 0 eV": 0.49, "0 to 0.3 eV": 0.36, "0 to 1.5 eV": 0.34}, "shares_at_the_fermi_level_percent": {"Sr 4d": 40, "Zn 3d": 1, "the rest": 58}, "states_at_the_fermi_level_per_eV_per_atom_of_its_element": {"Sr 4d": 0.73, "Zn 3d": 0.007}}, "structure": {"cell": {"a": 5.601, "c": 38.829}, "sites": [["Sr", "6c", 0, 0, 0.3489], ["Sr", "6c", 0, 0, 0.4474], ["Zn", "3a", 0, 0, 0], ["Zn", "6c", 0, 0, 0.1133], ["Zn", "6c", 0, 0, 0.2197], ["Zn", "9d", 0.5, 0, 0.5], ["Zn", "18h", 0.1669, 0.8331, 0.726]], "relaxed_in": "r²SCAN", "starting_structure": "a calculated one from the Alexandria database"}, "ground_state": {"method": "r²SCAN", "program": "our DFT code", "energy_above_hull_meV_per_atom": 46, "magnetic_order": "none"}, "notes_on_the_results": {"notes": ["Within 1.5 eV of the Fermi level the density of states, per eV and atom and averaged over about 0.1 eV, is highest (0.51) at −0.40 eV. Within 1.5 eV of the Fermi level it is lowest (0.29) at +1.30 eV.", "The rest of the states lies in shells that aren't named, such as most elements' outer s, or in no orbital, as between the atoms. At the Fermi level it is so large that the named shells are a poor description. Most metals' empty p shells aren't projected on, so their neighbours' counts and shares take in part of that weight."]}, "run_times": {"this_property": ["Our DFT code, r²SCAN single point with density of states, 2 runs (18 atoms, 8×8×8 k-mesh, 14×14×14 k-mesh for the density of states): 75 to 89 s each on 16 vCPUs (AMD EPYC).", "Of these, the runs added for the analysis of the shells (methods run: r²SCAN) used 24 vCPU-minutes.", "Of these, the runs added for the analysis of the Fermi level (methods run: r²SCAN) used 20 vCPU-minutes.", "A calculation may also rest on runs that weren't added for it."]}}